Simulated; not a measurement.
{"formula": "Mg14FeSn", "space_group": "P-6m2", "property": "Bader charges", "method": {"name": "r²SCAN, with Bader's analysis of the density", "program": "our DFT code", "known_error": "In our tests on over 100 crystals, our DFT code's and VASP's mean charges of an element differed by 0.01 e in the median, and by about 0.3 e at most, in perchlorates, where our DFT code's match a calculation with all the electrons."}, "notes": ["Sites are numbered by element in the order of the structure's list, and are given only where an element's atoms differ by 0.05 e or more.", "A Bader charge is not an oxidation state: in a salt it's usually smaller, and in an alloy it also counts how the atoms share the space.", "Our own script averages the atoms' charges, and gives any maximum of the density on a bond between two like atoms of a non-metal or metalloid to those atoms.", "Electrons between the atoms, as in an electride, count as an atom's unless the density has a maximum there.", "The values leave out spin–orbit coupling.", "The remaining notes are on the crystal's structure and ground state.", "r²SCAN puts the magnetic metals Cr, Fe and Co too low in energy beside many of their compounds, so one that has been made can seem unstable, most of all where that element is among its competing phases.", "r²SCAN can give a metal moments that are too large, or that the real one lacks, and can choose the wrong order."], "caution": "The crystal's structure or ground state is in some doubt; see the notes after the results.", "structure": {"cell": {"a": 6.274, "c": 10.114}, "sites": [["Mg", "2g", 0, 0, 0.2508], ["Mg", "3j", 0.8343, 0.1657, 0], ["Mg", "3k", 0.833, 0.167, 0.5], ["Mg", "6n", 0.4971, 0.5029, 0.2425], ["Fe", "1c", "1/3", "2/3", 0], ["Sn", "1d", "1/3", "2/3", 0.5]], "relaxed_in": "r²SCAN", "starting_structure": "a calculated one from the Alexandria database"}, "values": {"mean_charges_e": {"Mg": 0.6, "Fe": -3.9, "Sn": -3.08}, "charges_of_unlike_sites_e": {"Mg1": -1.82, "Mg2": 1.07, "Mg3": 1.0, "Mg4": 0.98}, "mean_basin_volumes_Å3": {"Mg": 15.9, "Fe": 55.2, "Sn": 53.0}, "electrons_outside_the_atoms_per_formula_unit": 1.48}, "ground_state": {"method": "r²SCAN", "program": "our DFT code", "energy_above_hull_meV_per_atom": 97, "magnetic_order": "ferromagnetic"}, "notes_on_the_results": {"notes": ["The density has maxima away from the nuclei, whose 1.48 electrons per formula unit belong to no atom.", "The basins leave out 4% of the cell, where the density is under 0.001 electrons per bohr³ or belongs to no atom.", "The remaining notes are on the crystal's structure and ground state.", "A non-collinear magnetic order, of which none was calculated, is likely to be lower."]}, "run_times": {"this_property": ["Our DFT code, r²SCAN single point with Bader charges (16 atoms, 756 k-points, spin-polarised): 57 s on 16 vCPUs (AMD EPYC)."]}}